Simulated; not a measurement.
{"formula": "Sn5PSe4", "space_group": "I4/mmm", "property": "Mössbauer parameters", "of": {"nucleus": "119Sn"}, "method": {"name": "r²SCAN+rVV10", "program": "dft", "known_error": "In our tests its isomer shifts missed 27 measured ones by 0.12 mm/s on average, and its splittings were typically a quarter off, and too large for tin(II)."}, "notes": ["The parameters are for atoms at rest. Velocities are for the γ ray of 23.87 keV. The splitting has the sign of eQVzz, for the excited level's tabulated quadrupole moment Q of −132 mb (Stone, IAEA, INDC(NDS)-0833, 2021). A site's number counts its element's sites in the structure's order.", "The isomer shift is against CaSnO₃ or SnO₂, from the density at the nucleus by a straight line that is fitted to the measured shifts of 27 sites. How well it ranks similar crystals hasn't been tested.", "Spin–orbit coupling is left out, which can move the gradients at and beside Sn. In our tests it moved some heavy elements' by next to nothing, and Bi's in Bi₂Se₃ by over half."], "values": {"sites": {"Sn1": {"isomer_shift_mm_per_s": 2.98, "quadrupole_splitting_mm_per_s": -0.69, "Vzz_1e21_V_per_m2": 8.36, "asymmetry": 0, "Vzz_axis": "along c (towards a neighbouring Se)"}, "Sn2": {"isomer_shift_mm_per_s": 3.57, "quadrupole_splitting_mm_per_s": -0.16, "Vzz_1e21_V_per_m2": 1.9, "asymmetry": 0, "Vzz_axis": "along c (towards a neighbouring Se)"}, "Sn3": {"isomer_shift_mm_per_s": 3.43, "quadrupole_splitting_mm_per_s": 0.56, "Vzz_1e21_V_per_m2": -6.74, "asymmetry": 0, "Vzz_axis": "along c (towards a neighbouring P)"}}, "mean_isomer_shift_mm_per_s": 3.4}, "structure": {"cell": {"a": 4.153, "c": 29.733}, "sites": [["Sn", "2a", 0, 0, 0], ["Sn", "4e", 0, 0, 0.2012], ["Sn", "4e", 0, 0, 0.4076], ["P", "2b", 0, 0, 0.5], ["Se", "4e", 0, 0, 0.0985], ["Se", "4e", 0, 0, 0.2994]], "relaxed_in": "r²SCAN+rVV10", "starting_structure": "a calculated one from the Alexandria database"}, "ground_state": {"method": "r²SCAN+rVV10", "program": "dft", "energy_above_hull_meV_per_atom": 68, "magnetic_order": "none"}, "notes_on_the_results": {"notes": ["By Löwdin's projections, Sn1's valence shell holds 1.72 s and 1.93 p electrons, of which the p orbital along the axis of Vzz holds 0.58 electrons, and the two across it 0.67 each on average; Sn2's valence shell holds 1.85 s and 1.79 p electrons, of which the p orbital along the axis of Vzz holds 0.59 electrons, and the two across it 0.60 each on average; Sn3's valence shell holds 1.81 s and 1.84 p electrons, of which the p orbital along the axis of Vzz holds 0.65 electrons, and the two across it 0.59 each on average. These counts move charge from anions to cations, so they compare only between sites with like neighbours, and to about 0.03 electron. In our tests an imbalance of under 0.2 electron followed the gradient poorly. In a few test crystals an s electron was worth about +3.6 mm/s of shift, and a p electron −0.4."]}, "run_times": {"this_property": ["r²SCAN+rVV10 single point with electric field gradients, 2 runs (10 atoms): 12 s (675 k-points) and 14 s (1,600 k-points) on 16 vCPUs (AMD EPYC).", "r²SCAN+rVV10 single point (10 atoms, 400 k-points): 35 s on 4 vCPUs (AMD EPYC).", "Together these used 9.3 vCPU-minutes."]}}